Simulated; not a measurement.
{"property": "XPS core-level shifts at a defect", "host": "α-Al₂O₃", "formula": "Al2O3", "space_group": "R-3c", "defect": "F on a site of O next to an interstitial H", "symbol": "F_O–H_i(0)", "charge": 0, "series": ["Core-level shifts of F in α-Al₂O₃", "Core-level shifts of the host's atoms around a guest on a site of O next to an interstitial H in α-Al₂O₃"], "method": "Every value is calculated by DFT, and not measured, in the plane-wave PAW program VASP 6.6.1. The cell has 190 sites, on a lattice from r²SCAN in our DFT code, with one mean-value k-point, a cutoff of 410 eV and the PAW files Al_GW, F, H and O. The start is the lowest state of this charge in an earlier search of many sites, shapes and spins, in r²SCAN and HSE06. Its relaxation is in the meta-GGA r²SCAN, as a closed shell. That state's bonds, charges and core levels are used to choose at most three atoms, within 5.5 Å of the defect. On that structure, r²SCAN, the screened hybrid HSE06 and the GGA PBEsol give each one's binding energy as the difference of two total energies (ΔSCF), without and with a whole core hole. Its electron leaves the cell, the valence electrons relax, and the atoms and the other core electrons are held. The hole has no spin, and there is no spin–orbit coupling. Such an energy holds a constant of the PAW file, so only its shift is given, from a reference in the same supercell. Our own code aligns each cell with the perfect one by its far atoms' core levels, and takes out the potential of a charged defect's images, as Kumagai and Oba's point charges (Phys. Rev. B 89, 195205) in the crystal's calculated static permittivity. Bader charges are from critic2, with the smooth valence density summed in the whole density's basins, so they can differ from all-electron ones. The warm-ups start from neutral atoms' density, which in a charged cell draws a harmless warning from VASP's mixer (BRMIX).", "definitions": "A positive shift is to a higher binding energy. It's that between two peaks of one sample, with one Fermi level, in the limit of few defects. A defect that moves the Fermi level also moves all the peaks together, which isn't counted. A charged defect's own potential is counted, with no screening by free carriers or by a nearby defect of the other sign. The initial-state part is from the Kohn–Sham core level in the ground state, and the screening part is the rest, which is negative where the electrons screen the hole better than at the reference. The final state is the one that an SCF with a closed shell reached, and there are no satellites, widths or intensities. Few atoms lie beside a dilute defect, so a shift doesn't show that its peak could be seen. A small v is a vacancy.", "lab_check": "This method missed its lab check, whose mark was a mean miss of 25%. On 36 shifts of a host's atom with one or two known bonds changed, r²SCAN's mean miss was 0.63 eV, or 56% of the measured shifts' mean size (59% in HSE06 and 52% in PBEsol). Of the 34 that were measured at 0.3 eV or more, it gave 33 the right sign and 1 almost no shift, but it gave the smaller shift of Si–H in silicon the wrong sign. All are lines of O, C, Si, Ge or As, so no metal's line was checked, and none was measured at a lone defect in a bulk crystal. They are of the same bond at a surface, at an interface or in a film, where its strain, screening and charge differ. Our shift was too large in 13 of the 14 where our defect was charged (mostly O–H), and too small in 15 of the 22 where it was neutral. On 6 shifts between two forms of a guest, mostly in heavily doped or implanted samples, r²SCAN's mean miss was 2.55 eV (89%), with every sign right. Most of that miss is from two shifts in SiO₂ between forms of opposite charge, which it made about 2.5 times too large.", "known_error": "In our tests in r²SCAN, a cell about twice as large moved 35 shifts at 16 charged defects by a mean 0.02 eV (1.5% of their mean size) and at most 0.08, and 12 shifts at 6 neutral ones by a mean 0.04 eV (6%) and at most 0.15, at a deep defect in silicon. A cutoff of 600 eV with harder PAW files for the light elements moved 20 shifts by a mean 0.01 eV (0.7%). Like atoms' core levels in the perfect cells differ by up to 0.04 eV, and mostly by under 0.01, so a shift of under 0.1 eV means little. Searching 61 defects again, with three times the random moves, found a lower state at 7 of their 183 stable charges (4%).", "notes": ["H has no core level.", "In our tests on a few gas molecules, the frozen core of this PAW file for Al put two Al 2p shifts a mean 0.15 eV (12%) off all-electron ΔSCF's in PySCF."], "lines": [{"line": "F 1s", "atom": "F1", "which": "the defect's own F", "neighbours_in_r²SCAN": "3 Al at 1.76 to 2.16 Å and 1 O at 2.25 Å", "Bader_charge_in_r²SCAN_e": -0.93, "against": "the line of F_O(+1) in the same crystal", "shift_eV": {"r²SCAN": -2.6, "HSE06": -2.59, "PBEsol": -2.47}, "agreement_between_methods": "The three methods agree on the sign. They span 0.13 eV, or 5% of their mean size.", "parts_in_r²SCAN_eV": {"initial_state": -2.58, "screening": -0.02}, "alignment_and_images_included_in_r²SCAN_eV": -0.32, "reference_sites_in_r²SCAN": [{"neighbours": "4 Al at 1.94 to 2.18 Å", "Bader_charge_e": -0.94}]}, {"line": "Al 2p", "atom": "Al3", "which": "the Al whose bonds the defect changes most, or one of several such, which is on or near a site of its own, 1.7 Å from the nearest part of the defect", "neighbours_in_r²SCAN": "1 H at 1.73 Å, 5 O at 1.85 to 2.11 Å and 1 F at 2.16 Å", "Bader_charge_in_r²SCAN_e": 2.49, "against": "the line of Al in the perfect crystal", "shift_eV": {"r²SCAN": 0.06, "HSE06": 0.09, "PBEsol": 0.03}, "agreement_between_methods": "The three methods agree that it's within 0.1 eV of zero. They span 0.06 eV.", "parts_in_r²SCAN_eV": {"initial_state": 0.28, "screening": -0.22}, "alignment_and_images_included_in_r²SCAN_eV": 0.02, "reference_sites_in_r²SCAN": [{"neighbours": "6 O at 1.86 to 1.97 Å", "Bader_charge_e": 2.51}]}, {"line": "O 1s", "atom": "O16", "which": "of the O at and around the defect, the one with the largest initial-state shift, which is on or near a site of its own, 2.6 Å from the nearest part of the defect", "neighbours_in_r²SCAN": "4 Al at 1.89 to 2.02 Å", "Bader_charge_in_r²SCAN_e": -1.67, "against": "the line of O in the perfect crystal", "shift_eV": {"r²SCAN": 0.24, "HSE06": 0.24, "PBEsol": 0.21}, "agreement_between_methods": "The three methods agree on the sign. They span 0.03 eV, or 13% of their mean size.", "parts_in_r²SCAN_eV": {"initial_state": 0.34, "screening": -0.1}, "alignment_and_images_included_in_r²SCAN_eV": 0.02, "reference_sites_in_r²SCAN": [{"neighbours": "4 Al at 1.86 to 1.97 Å", "Bader_charge_e": -1.67}]}], "structure_in_r²SCAN": {"shape": "One F lies 0.92 Å from a 4-fold site of O, with 3 Al at 1.76 to 2.16 Å, 1 H at 1.86 Å and 1 O at 2.25 Å. One H lies between the sites, with 2 Al at 1.73 to 1.79 Å, 1 F at 1.86 Å and 1 O at 2.04 Å. Those two atoms are 1.86 Å apart.", "largest_force_eV_per_Å": 0.02, "triplet_above_the_closed_shell_at_this_structure_and_k_point_eV": 5.99, "nearest_and_most_shifted_atoms": {"columns": "atom, x, y and z (Å from the defect's middle), Bader charge (e), and initial-state shift (eV; Al 2p, F 1s and O 1s) from its own site in the perfect crystal, or for one of the defect's own atoms from its reference", "rows": ["F1 0.204 0.733 0.534 -0.93 -2.58", "H2 -0.204 -0.733 -0.534 -0.74 –", "Al3 0.744 -1.341 0.779 +2.49 +0.28", "Al4 0.850 1.577 -0.873 +2.52 +0.17", "Al5 -1.609 -0.010 -1.381 +2.48 +0.09", "O6 -0.936 -1.476 -2.289 -1.67 -0.12", "Al7 -1.664 0.118 1.386 +2.51 +0.41", "O8 0.034 -2.887 0.001 -1.67 -0.13", "O9 -0.943 1.593 2.266 -1.66 -0.13", "O10 -2.346 -1.193 -0.007 -1.68 +0.07", "O11 1.565 -0.060 2.241 -1.66 -0.30", "O12 0.045 3.035 -0.027 -1.67 -0.12", "Al13 -1.605 -2.696 -0.861 +2.51 +0.11", "O14 2.494 1.373 -0.032 -1.67 -0.12", "O15 1.501 0.199 -2.153 -1.68 +0.10", "O16 -2.260 1.299 0.013 -1.67 +0.34", "O17 -0.677 -1.261 2.102 -1.67 +0.34", "O18 -0.660 1.422 -2.118 -1.68 +0.25", "Al19 -1.611 -2.700 -3.530 +2.51 -0.18", "Al20 -3.958 1.435 -0.839 +2.51 +0.20"]}, "references": {"F_O(+1)": "One F lies on a 4-fold site of O, with 4 Al at 1.94 to 2.18 Å."}, "primitive_cell_Å": ["-4.7596 0.0000 0.0000", "2.3798 -4.1219 0.0000", "-2.3798 1.3740 4.3321"], "supercell_matrix": [[-2, -3, -1], [0, 2, -1], [3, 0, -1]], "nearest_image_Å": 12.7}, "run_times": ["r²SCAN relaxation in VASP, with core levels and a triplet's single point, 2 runs (190 to 191 atoms): 535 to 736 s each on 16 vCPUs (AMD EPYC).", "r²SCAN relaxation of the perfect cell in VASP, with core levels and Bader charges (190 atoms): 284 s on 16 vCPUs (AMD EPYC).", "r²SCAN single point in VASP, and its Bader charges in critic2, 3 runs (190 to 191 atoms): 226 to 279 s each on 16 vCPUs (AMD EPYC).", "r²SCAN single points without a core hole and with each, in VASP, from a semilocal warm-up, 4 runs (190 to 191 atoms): 305 to 911 s each on 16 vCPUs (AMD EPYC).", "HSE06 single point without a core hole, in VASP, from a semilocal warm-up, 3 runs (190 to 191 atoms): 828 to 1,476 s each on 16 vCPUs (AMD EPYC, Intel Xeon).", "HSE06 single point with a core hole, in VASP, from a semilocal warm-up, 6 runs (190 to 191 atoms): 975 to 1,443 s each on 16 vCPUs (AMD EPYC, Intel Xeon).", "PBEsol single points without a core hole and with each, in VASP, from a semilocal warm-up, 4 runs (190 to 191 atoms): 177 to 361 s each on 16 vCPUs (AMD EPYC).", "PBEsol single point without a core hole, in VASP, from a semilocal warm-up (190 atoms): 63 s on 16 vCPUs (Intel Xeon)."]}